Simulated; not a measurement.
{"formula": "Mn2O3", "space_group": "C2/c", "property": "effective masses", "method": {"name": "r²SCAN+U without spin–orbit coupling or phonons, as the bare bands' conductivity masses, averaged over each edge's carriers at 300 K", "program": "The DFT code and BoltzTraP2 26.3.1"}, "notes": ["A carrier's mass is the harmonic mean over directions.", "The distance to the next band is the least at one k-point, among the states within 0.1 eV of the edge.", "The moments are held in their order, which a real crystal may have lost at 300 K. Another order, even of nearly the same energy, can halve or double a heavy mass.", "These masses can depend strongly on the U, and with the same U two codes differed by a quarter in one of our tests. Real carriers in such a crystal may hop as small polarons, which are left out.", "Coordinates of k are in the reciprocal axes of the conventional cell.", "The remaining notes are on the crystal's structure and ground state.", "In our tests on oxides, the gap in r²SCAN with a U missed measured ones by 0.5 eV on average, and was about as often too wide as too narrow.", "r²SCAN+U can choose the wrong magnetic order, or give one to a crystal that really has none.", "With a U, an order of the d orbitals can distort a crystal far more than it really does."], "caution": "Some of these results are doubtful; see the notes after them.", "structure": {"cell": {"a": 8.312, "b": 5.408, "c": 5.385, "beta": 120.97}, "sites": [["Mn", "8f", 0.0944, 0.2461, 0.0464], ["O", "4e", 0, 0.4132, 0.25], ["O", "8f", 0.1535, 0.1212, 0.7563]], "relaxed_in": "r²SCAN+U (U = 1.7 eV on Mn)", "starting_structure": "a calculated one from the Open Quantum Materials Database"}, "values": {"electron_mass_mₑ": 2.2, "electron_masses_by_direction_mₑ": {"at 17° from the normal to the bc plane": 0.96, "at 17° from c": 4.8, "along b": 8.0}, "electron_density_of_states_mass_mₑ": 4.9, "effective_density_of_conduction_states_at_300_K_per_cm3": 2.7e+20, "conduction_bottom_at": "near k = (0.57, 0, −0.61)", "distance_to_the_next_conduction_band_of_its_spin_eV": 0.65, "hole_mass_mₑ": 5.1, "hole_masses_by_direction_mₑ": {"at 13° from [10−1]": 3.9, "along b": 4.0, "at 14° from [101]": 12}, "hole_density_of_states_mass_mₑ": 7.4, "effective_density_of_valence_states_at_300_K_per_cm3": 5e+20, "valence_top_at": "near k = (0.89, 0, −0.17)", "distance_to_the_next_valence_band_of_its_spin_eV": 0.4}, "ground_state": {"method": "r²SCAN+U", "program": "dft", "energy_above_hull_meV_per_atom": 42, "magnetic_order": "antiferromagnetic"}, "notes_on_the_results": {"notes": ["The gap of these bands, 1.07 eV, is well under HSE06's, 2.47, but HSE06 can overstate the gaps of such compounds, so either may be the nearer.", "The remaining notes are on the crystal's structure and ground state.", "The crystal's relaxation began in space group R-3c with 10 atoms in the primitive cell, and didn't keep that symmetry.", "The crystal lies 42 meV per atom above another structure of this formula, a measured one (COD 9007520) in space group Pbca.", "Against the structure on which the magnetic orders were first compared, the lowest one's relaxation strains the crystal by up to 6.1% and shifts atoms by up to 0.17 Å."], "on_the_method": {"known_error": "We have no test on magnets or on bands as narrow as its holes', whose masses depend strongly on the functional and the U, and whose real carriers often hop as small polarons."}}, "run_times": {"this_property": ["r²SCAN+U single point with band energies, 6 runs (10 atoms, 392 k-points, spin-polarised): from 13 s (bands at 2 k-points) to 64 s (bands at 320 k-points) on 16 vCPUs (Intel Xeon), summing to 3.2 min.", "BoltzTraP2, band interpolation and Boltzmann transport (10 atoms, 8 bands, 682 irreducible k-points): 18 s on 4 vCPUs (AMD EPYC).", "Together these used 52 vCPU-minutes."]}}